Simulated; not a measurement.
{"formula": "Mo2NiPt8", "space_group": "C2/m", "property": "plasma frequency and Fermi velocity", "method": {"name": "r²SCAN", "program": "The DFT code and BoltzTraP2 26.3.1", "known_error": "In our tests on 28 metals, its plasma frequencies missed the measured ones by 13% in the median and were mostly too high, most of all in the magnets Fe and FeSn, at 1.7 and 2.6 times the measured."}, "notes": ["BoltzTraP2 interpolated the bands from 7676 irreducible k-points. The sums over the Fermi surface are at 300 K, without spin–orbit coupling. The plasma frequency is Drude's, unscreened. All electrons are taken to have one mean free path λ, which isn't calculated. Correlations that make electrons heavier are left out.", "These are the figures of the magnetic order that is given, and can change much with that order.", "The remaining notes are on the crystal's structure and ground state.", "r²SCAN can give a metal moments that are too large, or that the real one lacks, and can choose the wrong order."], "values": {"plasma_frequency_eV": 3.62, "rms_fermi_velocity_1e5_m_per_s": 2.93, "resistivity_times_mean_free_path_1e-16_ohm_m2": 12.2, "lowest_plasma_frequency_eV": 3.04, "highest_plasma_frequency_eV": 3.99, "resistivity_times_mean_free_path_along_best_axis_1e-16_ohm_m2": 10.3, "resistivity_times_mean_free_path_along_worst_axis_1e-16_ohm_m2": 15.6, "spin_polarisation_of_current_percent": -2}, "structure": {"cell": {"a": 14.099, "b": 3.888, "c": 6.184, "beta": 104.57}, "sites": [["Mo", "4i", 0.2725, 0, 0.3656], ["Ni", "2a", 0, 0, 0], ["Pt", "4i", 0.0941, 0, 0.4537], ["Pt", "4i", 0.1804, 0, 0.917], ["Pt", "4i", 0.3606, 0, 0.809], ["Pt", "4i", 0.4528, 0, 0.2661]], "relaxed_in": "r²SCAN", "starting_structure": "a calculated one from the Alexandria database"}, "ground_state": {"method": "r²SCAN", "program": "dft", "energy_above_hull_meV_per_atom": 51, "magnetic_order": "ferromagnetic"}, "notes_on_the_results": {"notes": ["The plasma frequency is 3.99 eV along b, 3.77 at 8° from c and 3.04 at 8° from the normal to the bc plane, with a root mean square of 3.62.", "The resistivity times λ is 10.3 × 10⁻¹⁶ Ω m² along b, 11.7 at 5° from c and 15.6 at 5° from the normal to the bc plane, with a harmonic mean of 12.2.", "The mean plasma frequency is 2.54 eV for the majority spin and 2.58 eV for the minority spin, which add in squares. In these sums the two spins have 0.40 and 0.48 states per eV and atom, with root-mean-square velocities of 3.05 and 2.82 × 10⁵ m/s. With one relaxation time, the current's spin polarisation is 2%, in favour of the minority spin."]}, "run_times": {"this_property": ["r²SCAN single point with band energies, 30 runs (11 atoms, 640 k-points, spin-polarised): from 31 s (bands at 480 k-points) to 2.5 min (bands at 476 k-points) on 16 vCPUs, summing to 32 min.", "BoltzTraP2, band interpolation and Boltzmann transport, 4 runs (11 atoms): from 5 s (16 bands, 128 irreducible k-points) to 53 s (15 bands, 2,740 irreducible k-points) on 4 vCPUs (AMD EPYC), summing to 74 s.", "BoltzTraP2, band interpolation and Boltzmann transport (11 atoms, 16 bands, 7,676 irreducible k-points): 2.4 min on 32 vCPUs (AMD EPYC).", "Together these used 9.9 vCPU-hours."]}}